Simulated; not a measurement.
{"formula": "Eu2CuS3", "space_group": "Pnma", "property": "magnetic ground state among collinear orders", "method": {"name": "r²SCAN", "program": "dft", "known_error": "On compounds whose moments are Eu's in our tests, it told rightly whether a magnet has a net moment or is an antiferromagnet in 40 of 65, gave a net moment to 25 of the 51 antiferromagnets, and gave moments to all 6 that have no magnetic order. Its competing phases and elements may have used any of our builds. Put on one zero, their energies agreed within 0.13 meV per atom in nine of ten, but about one magnetic run in fifty ended in another state."}, "notes": ["The moments are spins alone, and a site's is that within a sphere whose radius is about 0.4 of its atom's shortest bond.", "A label such as Eu1 counts that element's sites, in the structure's order.", "The polarisation is averaged over about 0.1 eV.", "r²SCAN can make the volume of a compound of divalent Eu 5% too small.", "r²SCAN can choose the wrong magnetic order in a metal."], "caution": "Some of these results are doubtful; see the notes after them.", "structure": {"cell": {"a": 11.066, "b": 3.982, "c": 11.505}, "sites": [["Eu", "4c", -0.0083, 0.25, 0.1831], ["Eu", "4c", 0.3188, 0.25, 0.9914], ["Cu", "4c", 0.2451, 0.25, 0.7128], ["S", "4c", 0.0529, 0.25, 0.6337], ["S", "4c", 0.2227, 0.25, 0.3088], ["S", "4c", 0.3779, 0.25, 0.5569]], "relaxed_in": "r²SCAN", "starting_structure": "a calculated one from the Materials Project"}, "values": {"magnetic_order": "ferromagnetic", "kind_of_order_is_decided_in_this_method": true, "net_moment_μB_per_formula_unit": 13.0, "magnetisation_T": 1.2, "site_moments_μB": {"Eu1": 6.54, "Eu2": 6.59, "Cu": -0.1, "S1": -0.08, "S2": -0.08, "S3": -0.09}, "spin_polarisation_at_fermi_level_percent": 100, "whole_band_gap_of_the_insulating_spin_eV": 1.69, "list_of_orders": [{"order": "parallel spins", "energy_meV_per_magnetic_atom": 0}, {"order": "spins opposed in all of the Eu1–Eu2 pairs at 4.20 Å, none at 4.24 Å, all at 4.45 Å, all of the Eu1–Eu1 pairs at 5.74 Å, all of the Eu1–Eu2 pairs at 5.79 Å and none at 5.82 Å", "energy_meV_per_magnetic_atom": 14.2}, {"order": "spins opposed in none of the Eu1–Eu2 pairs at 4.20 Å, all at 4.24 Å, all at 4.45 Å, all of the Eu1–Eu1 pairs at 5.74 Å, none of the Eu1–Eu2 pairs at 5.79 Å and all at 5.82 Å", "energy_meV_per_magnetic_atom": 16.6}]}, "ground_state": {"method": "r²SCAN", "program": "dft", "energy_above_hull_meV_per_atom": 0}, "notes_on_the_results": {"notes": ["By their coarse meshes of k-points, the list's energies can be several meV off.", "The crystal's relaxation moved far from the starting structure.", "The pairs that S bridges at over 140° are Eu–S–Eu at 5.74 to 5.82 Å (152 to 161°).", "This is the lowest state found from 19 collinear starts. The list's distances and energies, per Eu, are from rougher runs with fewer k-points, on the structure relaxed from parallel spins. With the full k-points, and relaxed only where that promised a gain, the best other state lies 14.2 meV per Eu higher. The list leaves out further states, from +17.0 up.", "It is a half-metal, with its gap in the minority spin. r²SCAN puts europium's filled 4f states too high, which often closes a gap, and then makes its magnetic order and spin polarisation unreliable. In that functional the crystal's electrons nearly fill whole bands, so the real one may well be a semiconductor."]}}